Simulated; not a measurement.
{"formula": "KCuHgS2", "space_group": "P2/c", "property": "effective masses", "method": {"name": "r²SCAN+rVV10 without spin–orbit coupling or phonons, as the bare bands' conductivity masses, averaged over each edge's carriers at 300 K", "program": "The DFT code and BoltzTraP2 26.3.1", "known_error": "In our tests against HSE06 with spin–orbit coupling, r²SCAN's mean masses were 8% off for the electrons of 12 semiconductors and 13% off for the holes of nine, which were mostly too light."}, "notes": ["A carrier's mass is the harmonic mean over directions.", "The distance to the next band is the least at one k-point, among the states within 0.1 eV of the edge.", "Coordinates of k are in the reciprocal axes of the conventional cell.", "The remaining notes are on the crystal's structure and ground state.", "r²SCAN+rVV10 puts Cu's and Ag's filled d levels too high, so such a compound's gap is typically 0.6 to 1.1 eV too narrow, and can close."], "values": {"electron_mass_mₑ": 0.52, "electron_masses_by_direction_mₑ": {"at 4° from a": 0.37, "at 4° from the normal to the ab plane": 0.47, "along b": 1.1}, "electron_density_of_states_mass_mₑ": 0.55, "effective_density_of_conduction_states_at_300_K_per_cm3": 1e+19, "conduction_bottom_at": "Γ", "distance_to_the_next_conduction_band_eV": 0.13, "hole_mass_mₑ": 1.1, "hole_masses_by_direction_mₑ": {"at 3° from the normal to the bc plane": 0.81, "along b": 1.2, "at 3° from c": 1.8}, "hole_density_of_states_mass_mₑ": 1.1, "effective_density_of_valence_states_at_300_K_per_cm3": 3.1e+19, "valence_top_at": "zone-boundary point k = (0.5, 0.5, 0)", "distance_to_the_next_valence_band_eV": 0.37}, "structure": {"cell": {"a": 6.99, "b": 4.952, "c": 7.25, "beta": 104.4}, "sites": [["K", "2e", 0, 0.2788, 0.25], ["Cu", "2b", 0.5, 0.5, 0], ["Hg", "2f", 0.5, 0.9574, 0.25], ["S", "4g", 0.2651, 0.2162, 0.9543]], "relaxed_in": "r²SCAN+rVV10", "starting_structure": "a calculated one from the Alexandria database"}, "ground_state": {"method": "r²SCAN+rVV10", "program": "dft", "energy_above_hull_meV_per_atom": 49, "magnetic_order": "none"}, "run_times": {"this_property": ["r²SCAN+rVV10 single point with band energies, 6 runs (10 atoms, 40 k-points): from 9 s (bands at 70 k-points) to 19 s (bands at 289 k-points) on 16 vCPUs (Intel Xeon), summing to 84 s.", "BoltzTraP2, band interpolation and Boltzmann transport (10 atoms, 4 bands, 646 irreducible k-points): 41 s on 4 vCPUs (AMD EPYC).", "Together these used 25 vCPU-minutes."]}}